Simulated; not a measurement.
{"formula": "HfNb(PO4)3", "space_group": "R3c", "property": "Pockels effect", "method": {"name": "r²SCAN perturbation theory for χ⁽²⁾, the Raman tensors, the Born charges and the vibrations at Γ, in a clamped cell at 0 K and at low optical frequency", "program": "The DFT code, with our own scripts for combining those by Veithen, Gonze and Ghosez's formula", "known_error": "In our tests on ten bulk crystals with gaps over 1.5 eV in r²SCAN, a main entry was typically 16% from the measured one and 0.6 to 1.3 times it, but three or four times off against films of AlN and GaN, and other entries were rougher."}, "notes": ["r is in Voigt's notation, with x along a and z along c. Symmetry gives the entries that aren't listed, and all change sign in the inverted crystal.", "Each largest value is over all polarisations of the light and directions of the field. The field's sense, which isn't given, is the one that makes r positive, and its parts' signs follow that.", "A field E changes the refractive index n by −n³rE/2.", "The values leave out spin–orbit coupling.", "The remaining notes are on the crystal's structure and ground state.", "In a wide-gap oxide of Ti, V, Nb, Ta, Mo or W, the gap in r²SCAN is typically 0 to 15% below the measured edge of absorption, by our tests."], "values": {"largest_r_pm_per_V": 2.93, "largest_n3r_pm_per_V": 15.3, "largest_n3r_over_the_permittivity_along_the_field_pm_per_V": 1.53, "of_the_largest_r": {"light_polarised": "along c", "field": "along c", "electrons_part_pm_per_V": 1.21, "ions_part_pm_per_V": 1.72, "clamped_permittivity_along_the_field": 9.98, "vibrations_that_give_most": [{"frequency_cm-1": 311, "part_pm_per_V": 1.43, "kinetic_energy": "86% on O and 12% on Nb"}, {"frequency_cm-1": 920, "part_pm_per_V": 0.45, "kinetic_energy": "63% on O and 36% on P"}, {"frequency_cm-1": 136, "part_pm_per_V": -0.36, "kinetic_energy": "71% on O, 17% on P and 11% on Hf"}]}, "r_pm_per_V": {"r33": 2.93, "r22": -1.16, "r13": -0.82, "r51": -0.08}, "electrons_parts_pm_per_V": {"r33": 1.21, "r22": -0.64, "r13": -0.42, "r51": -0.43}, "ions_parts_pm_per_V": {"r33": 1.72, "r22": -0.52, "r13": -0.41, "r51": 0.35}, "refractive_indices_for_light_polarised": {"across c": 1.768, "along c": 1.735}}, "structure": {"cell": {"a": 8.781, "c": 22.522}, "sites": [["Hf", "6a", 0, 0, -0.0016], ["Nb", "6a", 0, 0, 0.2155], ["P", "18b", 0.0564, 0.3813, 0.2745], ["O", "18b", 0.0231, 0.1967, 0.5534], ["O", "18b", 0.0439, 0.2003, 0.2647], ["O", "18b", 0.1453, 0.4602, 0.6179], ["O", "18b", 0.1739, 0.4665, 0.3295]], "relaxed_in": "r²SCAN", "starting_structure": "a calculated one from the Materials Project"}, "ground_state": {"method": "r²SCAN", "program": "dft", "energy_above_hull_meV_per_atom": 0, "magnetic_order": "none"}, "notes_on_the_results": {"notes": ["The electrons' response keeps r²SCAN's own gap, which is about 3.6 eV on its k-mesh, though a mesh can miss the band edges. The cell is clamped, as above its acoustic resonances, so the part that a piezoelectric strain adds is left out.", "The product n³r is largest for about the same light and field as r.", "The ratio of n³r to the clamped permittivity along the field is largest for about the same light and field as r."]}, "run_times": {"this_property": ["r²SCAN DFPT Raman tensors and χ⁽²⁾ with their ground state (34 atoms, 2×2×2 k-mesh, further k-points of its own for the field's response): 2.3 min on 16 vCPUs (Intel Xeon).", "r²SCAN DFPT Γ-point phonons, permittivity and Born charges with their ground state (34 atoms, 25 k-points, further k-points of its own for the field's response): 3.0 min on 16 vCPUs (Intel Xeon).", "Together these used 85 vCPU-minutes."]}}